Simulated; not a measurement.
{"formula": "Lu3AuO6", "space_group": "P-1", "property": "band gap", "method": {"name": "HSE06, without phonons or spin–orbit coupling, but for the values that name the coupling", "program": "dft", "known_error": "In our one test on a compound with trivalent Cu, Ag or Au, the mixed-valent AgO, HSE06's gap was a few tenths of an eV narrower than the measured one, though it often overstates other metals' gaps between d levels."}, "notes": ["If this gap lies between the filled and the empty d levels of Au, excitations within that shell can absorb light far below it.", "HSE06's band edges were sought on its k-mesh, at points where the ground state's bands lie at or near their edges, and where its own levels pointed to a narrower gap. So a place that symmetry doesn't fix is usually taken from those bands, and is only rough.", "The change that spin–orbit coupling makes to the gap is from HSE06 made self-consistent with it.", "Coordinates of k are in the reciprocal axes of the conventional cell."], "structure": {"cell": {"a": 3.471, "b": 5.456, "c": 6.958, "alpha": 89.3, "beta": 77.42, "gamma": 88.74}, "sites": [["Lu", "1a", 0, 0, 0], ["Lu", "2i", 0.3883, 0.5314, 0.2626], ["Au", "1b", 0, 0, 0.5], ["O", "2i", 0.1275, 0.1988, 0.7162], ["O", "2i", 0.1681, 0.6779, 0.6032], ["O", "2i", 0.4748, 0.2564, 0.0334]], "relaxed_in": "r²SCAN", "starting_structure": "a guess, made by putting other elements into another crystal's structure, and relaxing or resizing it with learned potentials"}, "values": {"band_gap_eV": 3.53, "gap_type": "indirect", "valence_top_at": "zone-boundary point k = (0.5, 0.5, 0.5)", "conduction_bottom_at": "zone-boundary point k = (0, 0.5, 0)", "least_direct_gap_eV": 3.63, "least_direct_gap_at": "near k = (0.04, 0.47, −0.36)", "band_gap_with_spin_orbit_eV": 3.55, "least_direct_gap_with_spin_orbit_eV": 3.66}, "ground_state": {"method": "r²SCAN", "program": "dft", "energy_above_hull_meV_per_atom": 0, "band_gap_eV": 2.17, "band_gap_with_spin_orbit_eV": 2.13, "magnetic_order": "none"}, "notes_on_the_results": {"notes": ["In hindsight, the test on AgO probably shows no error of HSE06's."]}, "run_times": {"this_property": ["HSE06 single point with band energies, 2 runs (10 atoms): 16 s (36 k-points, bands at 3 k-points) and 34 s (84 k-points, bands at 7 k-points) on 16 vCPUs (Intel Xeon).", "HSE06+SOC single point with band energies (10 atoms, 36 k-points, bands at 3 k-points): 1.8 min on 16 vCPUs (Intel Xeon).", "Together these used 42 vCPU-minutes."]}}